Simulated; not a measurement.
{"formula": "BeGeN2", "space_group": "I-42d", "property": "point defect", "of": {"defect": "Be on Ge's site"}, "method": {"name": "HSE06 supercell at one k-point, with the atoms held where r²SCAN left them after a search in PBEsol, and corrected for its size", "program": "VASP 6.6.1, with our DFT code for the band gap and the permittivities, and pydefect 0.10.1 for the correction", "known_error": "This sort of defect wasn't checked systematically, but donors' levels deeper than 0.1 eV were 0.3 eV from measured ones on average, and anion vacancies' 0.5 eV; it binds localised holes less deeply than our study in r²SCAN, by up to 2 eV in the widest gaps."}, "notes": ["Charges from +4 to −2 were calculated, in a supercell of 96 atoms whose images lie 9.8 Å apart. There, at one mean-value k-point, away from Γ, VASP relaxed 26 defect structures with PBEsol, and then, with r²SCAN, the best at each charge that the defect held. A relaxation stops, often at its first step in the second functional, once it is predicted to gain under 4 meV more in the first or 8 meV in the second, and that gain is counted. One that runs out of steps may have up to 50 meV left. The size correction (after Kumagai and Oba) uses a static permittivity of 8.9 to 9.5 by axis.", "This Be has no valence electron left to give once the defect's charge is −2, so at +2 the further holes are on the host's atoms. Only the nearest neighbours are listed, so longer bonds may be left out.", "The remaining notes are on the crystal's structure and ground state.", "The gap in r²SCAN is typically 20 to 30% too narrow, by our tests."], "caution": "Some of these results are doubtful; see the notes after them.", "structure": {"cell": {"a": 4.177, "c": 8.429}, "sites": [["Be", "4a", 0, 0, 0], ["Ge", "4b", 0, 0, 0.5], ["N", "8d", 0.2321, 0.25, 0.125]], "relaxed_in": "r²SCAN", "starting_structure": "a calculated one from the Alexandria database"}, "values": {"host_band_gap_eV": 4.46, "stable_charges": [2, -1, -2], "transition_levels": [{"charges": "+2/-1", "above_valence_band_eV": 0.6, "below_conduction_band_eV": 3.86}, {"charges": "-1/-2", "above_valence_band_eV": 1.44, "below_conduction_band_eV": 3.02}]}, "ground_state": {"method": "r²SCAN", "program": "our DFT code", "energy_above_hull_meV_per_atom": 0, "magnetic_order": "none"}, "notes_on_the_results": {"notes": ["VASP then ran HSE06 on eight of the defect's structures and on the perfect cell, with the atoms held. Those are the states that were stable in r²SCAN or might become so, and the hybrid hasn't tested any other charge. The valence-band top is the perfect cell's highest level, moved by r²SCAN's step from its k-point to the true top, and the gap of 4.5 eV is HSE06's by our DFT code.", "As the Fermi level rises through the gap, the defect's charge goes from +2 to −1, then −2. (+2/−1) lies 0.60 eV above the valence-band top and 3.86 eV below the conduction-band bottom. It takes more than one electron at once (negative U), and there the charge +1 lies 0.12 eV higher and 0 lies 0.45 eV higher. (−1/−2) lies 1.44 eV above the valence-band top and 3.02 eV below the conduction-band bottom.", "Counting from the valence-band top, the study from r²SCAN's energies, in the same gap, has (+2/−1) unsettled at 0.54 eV; (−1/−2) at 1.65 eV. That study's energy at a charge of −1 isn't plain r²SCAN's, whose self-interaction tends to spread a carrier. The trapped hole's energy is taken from its orbital, as calculated in the same structure without that carrier. Not all of that study's levels are settled.", "At a charge of −2, it has 4 N at 1.79 Å, where Ge had 4 N at 1.86 Å. At a charge of −1, with one unpaired electron and 62% of the atoms' spin on one N, it has 3 N at 1.70 Å, where Ge had 4 N at 1.86 Å (of which 1 N is now 2.27 Å away), and lies 0.3 Å off the site. At a charge of +2, it has 3 N at 1.55 to 1.62 Å, where Ge had 4 N at 1.86 Å (of which 1 N is now 2.33 Å away), and lies 0.7 Å off the site, and one N atom has moved 1.6 Å off its site, and two N have formed a bond of 1.27 Å.", "At a charge of +2, HSE06 leaves a force of 1.7 eV/Å, net of any in the perfect cell, on an atom, so that state might gain up to some tenths of an eV by relaxing. With self-interaction taken out, the study in r²SCAN traps a hole 1.65 eV from the valence-band top, at a charge of −1. Methods can differ by half an eV or more on such a carrier, even on one structure.", "HSE06 often makes so wide a gap too narrow, by a few tenths of an eV or, in the widest, by over 2 eV, so levels may lie further from one edge or both than is given, and one just inside the true gap may be missed.", "Another form of this crystal is 3 meV per atom lower, so this one may be unstable to a distortion that this supercell can't hold."]}, "run_times": {"this_property": ["Our DFT code, r²SCAN single point (8 atoms, 128 k-points): 6 s on 4 vCPUs (AMD EPYC).", "Our DFT code, HSE06 single point with band energies (8 atoms, 75 k-points, bands at 1 k-point): 10 s on 16 vCPUs (AMD EPYC).", "Our DFT code, r²SCAN single point with band energies (8 atoms, 245 k-points, bands at 4 k-points): 4 s on 4 vCPUs (AMD EPYC).", "Our DFT code, r²SCAN DFPT Γ-point phonons, permittivity and Born charges with their ground state (8 atoms, 128 k-points, further k-points of its own for the field's response): 21 s on 4 vCPUs (AMD EPYC).", "pydefect, finite-size charge corrections, 37 runs: 2 to 7 s each on 4 vCPUs (AMD EPYC), summing to 1.7 min.", "Its runs, timed or not, include those on the perfect crystal, and the semilocal search for the defect's structures."]}}